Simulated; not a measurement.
{"formula": "Li4Ta3NbO12", "space_group": "R3", "property": "point defect", "of": {"defect": "Mg on Li's site", "site": ["Li", "3a", 0, 0, 0.7482]}, "method": {"name": "r²SCAN supercell at one k-point, searched from several starting structures in PBEsol, corrected for its size, and set against HSE06's band edges", "program": "VASP 6.6.1, with our DFT code for the band edges and the permittivity, and pydefect 0.10.1 for the correction", "known_error": "Twenty donors' levels were 0.15 eV from measured ones on average, but the seven deeper than 0.1 eV were 0.4 off and the worst 1.4; formation energies were 0.5 eV off for Schottky and Frenkel pairs, nearly all in halides, and a like calculation of neutral oxygen vacancies was 0.8 eV off."}, "notes": ["Only the nearest neighbours are listed, so longer bonds may be left out. In such a compound of Nb and Ta, HSE06's gap may be too wide as well as too narrow, and the levels' depths err with it. The edges' error also passes into the formation energies of charged states, and of those with a shallow or localised carrier.", "The remaining notes are on the crystal's structure and ground state.", "In a wide-gap oxide of Ti, V, Nb, Ta, Mo or W, the gap in r²SCAN is typically 0 to 15% below the measured edge of absorption, by our tests."], "caution": "Some of these results are doubtful; see the notes after them.", "structure": {"cell": {"a": 5.136, "c": 27.638}, "sites": [["Li", "3a", 0, 0, 0], ["Li", "3a", 0, 0, 0.2489], ["Li", "3a", 0, 0, 0.4987], ["Li", "3a", 0, 0, 0.7482], ["Ta", "3a", 0, 0, 0.1405], ["Ta", "3a", 0, 0, 0.3905], ["Ta", "3a", 0, 0, 0.8904], ["Nb", "3a", 0, 0, 0.6402], ["O", "9b", 0.0459, 0.7025, 0.3567], ["O", "9b", 0.0469, 0.3439, 0.1067], ["O", "9b", 0.0469, 0.3436, 0.6066], ["O", "9b", 0.0471, 0.703, 0.8567]], "relaxed_in": "r²SCAN", "starting_structure": "an ordered model of a disordered alloy, made by putting other elements into a structure from the Materials Project or the Crystallography Open Database and relaxing it with the learned potential PET-OMat"}, "values": {"host_band_gap_eV": 5.18, "stable_charges": [1], "further_charges_may_be_stable": true, "transition_levels": [], "formation_energy_with_fermi_level_at_valence_band_top_eV": {"+1": -3.89}, "formation_energy_with_fermi_level_in_mid_gap_eV": -1.29, "growth_for_these_energies": {"favours_the_defect": "most", "chemical_potentials_from_elements_at_0_K_eV": {"Mg": -2.47, "Li": -1.75}, "in_equilibrium_with": ["solid LiTaO₃ from the Materials Project", "solid LiNbO₂ from the Materials Project", "solid Mg₄Nb₂O₉ from the Materials Project", "solid MgNb₂O₆ from the Materials Project"]}}, "ground_state": {"method": "r²SCAN", "program": "our DFT code", "energy_above_hull_meV_per_atom": 1, "magnetic_order": "none"}, "notes_on_the_results": {"notes": ["Charges from +1 to −1 were calculated, in a supercell of 80 atoms whose images lie 10.3 Å apart. There, at one mean-value k-point, away from Γ, VASP relaxed ten defect structures with PBEsol, and then, with r²SCAN, the best at each charge that the defect held. A relaxation stops, often at its first step in the second functional, once it is predicted to gain under 4 meV more in the first or 8 meV in the second, and that gain is counted. One that runs out of steps may have up to 50 meV left. The size correction (after Kumagai and Oba) uses a static permittivity of 32 to 41 by axis. Of three sites it is on the one that is lowest at a charge of +1, by 0.01 and 0.06 eV in PBEsol. Its other charges were started only there, and on another site its levels may differ. Of the four sites that Li has, only three were calculated.", "Aligned by the mean electrostatic potential, HSE06's valence-band top lies 0.73 eV below r²SCAN's, and its conduction-band bottom 0.34 eV above r²SCAN's, whose gap is 4.12 eV with the supercell's settings. These values leave out spin–orbit coupling, which narrows the ground state's gap by 0.08 eV. Unless it is said below, a deep level stays put while those edges move, so its depth changes by that edge's shift.", "It isn't known whether the defect can turn negative.", "At a charge of +1, it has 6 O at 2.04 to 2.15 Å, where Li had 6 O at 2.05 to 2.25 Å. At a charge of 0 the defect has the localised electron. 74% of its orbital is on one Nb. The Nb's 6 bonds to O, of 1.90 to 2.15 Å, lengthen by between 0.00 and 0.12 Å.", "These energies put the crystal 1 meV per atom above its competing phases of other formulas, which is within the functional's error, so it is taken as level with them, which narrows the chemical potentials' range or fixes them.", "The following capture's numbers are only for information, and aren't settled, since the energy of one of its two charges isn't. At a charge of 0 the defect can capture a hole from the valence-band top, which frees 4.45 eV. The atoms then move, by 1.7 amu^½ Å in mass-weighted distance, and give 0.86 eV to phonons, so the emission peaks at 3.58 eV. Of that relaxation, 0.31 eV is the correction for the cell's size, mostly for the ions' polarisation beyond it. The motion and its forces are only those within the cell. By the forces that set off that motion, the phonons' mean energy is 88 meV, and so the Huang–Rhys factor is 9.9. That makes the band 0.65 eV wide at half its height in the cold, and 0.67 eV at 300 K. The two states' parabolas cross 3.7 eV up, which is the classical barrier to capture without light. Any error in HSE06's gap passes into these energies.", "An electron traps itself beside it by 0.74 eV, and in the perfect crystal by 0.65 eV, so the defect hardly binds it, and the energy and levels at a charge of 0 aren't counted.", "These numbers aren't settled, and are only for information. With the Fermi level at the valence-band top, the formation energy came out at 0.56 eV at a charge of 0. A localised carrier's energy is from an orbital of the distorted cell without it, and moves with its band edge from r²SCAN to HSE06. Counted from the valence-band top, the runs put the level (+1/0) at 4.45 eV.", "O₂ is taken as no richer than at 1000 K and 1 bar, and all else is at 0 K. With the Fermi level less than 3.89 eV above the valence-band top its energy is below zero, so it would form until it had pushed the Fermi level back."]}, "run_times": {"this_property": ["Our DFT code, r²SCAN single point (20 atoms, 49 k-points): 9 s on 4 vCPUs (AMD EPYC).", "Our DFT code, HSE06 single point with band energies (20 atoms, 32 k-points, bands at 4 k-points): 54 s on 16 vCPUs (AMD EPYC).", "Our DFT code, r²SCAN single point with band energies (20 atoms, 108 k-points, bands at 4 k-points): 15 s on 4 vCPUs (AMD EPYC).", "Our DFT code, r²SCAN DFPT Γ-point phonons, permittivity and Born charges with their ground state (20 atoms, 49 k-points, 49-point k-mesh for the density and further k-points of its own for the field's response): 32 s on 16 vCPUs (AMD EPYC).", "pydefect, finite-size charge corrections, 15 runs: 2 to 3 s each on 4 vCPUs, summing to 33 s.", "Its runs, timed or not, include those on the perfect crystal, and any on an element, but not those behind its hull of competing phases."]}}